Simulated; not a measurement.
{"formula": "MgAuF6", "space_group": "C2/c", "property": "Mössbauer parameters", "of": {"nucleus": "197Au"}, "method": {"name": "r²SCAN", "program": "dft", "known_error": "Those of linear gold(I) were 11 to 38% too small, and those of square-planar gold(III) up to 1.9 mm/s off, most of all where the measured one is near zero. These runs use the DFT code's usual PAW data, as the ground state did."}, "notes": ["The hyperfine field rests on the calculated magnetic order, leaves out its orbital and dipolar parts, which can be as large, and isn't given as a value. It has hardly been tested at this nucleus, and may be several times off.", "Spin–orbit coupling is left out, which can move the gradients at and beside Au. In our tests it moved some heavy elements' by next to nothing, and Bi's in Bi₂Se₃ by over half.", "The gradients are those of the magnetic state, whose order, uneven filling of the orbitals or slight distortion can give a site a gradient or an asymmetry that the structure's symmetry forbids.", "The line was fitted to shifts from −1.47 to +2.45 mm/s, so one outside that range may be further off.", "The remaining notes are on the crystal's structure and ground state.", "r²SCAN can choose the wrong magnetic order, or give one to a crystal that really has none."], "caution": "The crystal's structure or ground state is in some doubt; see the notes after the results.", "structure": {"cell": {"a": 4.888, "b": 8.642, "c": 9.437, "beta": 90.93}, "sites": [["Mg", "4e", 0, 0.3241, 0.25], ["Au", "4a", 0, 0, 0], ["F", "8f", 0.1579, 0.1549, 0.3762], ["F", "8f", 0.177, 0.4863, 0.3783], ["F", "8f", 0.1836, 0.1723, 0.8692]], "relaxed_in": "r²SCAN", "starting_structure": "a calculated one from the Alexandria database"}, "values": {"sites": {"Au": {"isomer_shift_mm_per_s": null, "quadrupole_splitting_mm_per_s": -3.14, "Vzz_1e21_V_per_m2": -29.6, "asymmetry": 0.03, "Vzz_axis": "towards a neighbouring F", "contact_hyperfine_field_T": null}}}, "ground_state": {"method": "r²SCAN", "program": "dft", "energy_above_hull_meV_per_atom": 72, "magnetic_order": "antiferromagnetic"}, "notes_on_the_results": {"notes": ["The parameters are for atoms at rest. Velocities are for the γ ray of 77.3 keV. The splitting has the sign of eQVzz, for the ground level's tabulated quadrupole moment Q of +547 mb (Stone, IAEA, INDC(NDS)-0833, 2021).", "At Au the isomer shift comes out as −1.72 mm/s.", "At Au the calculation gives a contact hyperfine field of size 48.2 T.", "By Löwdin's projections in the DFT code, Au's d orbitals hold 8.49 electrons, and dxy + dx²−y² − (dxz + dyz)/2 − dz² is −0.48, with z along the axis of Vzz. These counts move charge from anions to cations, so they compare only between sites with like neighbours, and to about 0.03 electron. A positive imbalance makes Vzz more positive, but uneven p orbitals, which aren't counted, often outweigh it.", "The isomer shift is against a source in Pt, from the density at the nucleus by a straight line that is fitted to the measured shifts of 12 sites. It misses those by nearly a fifth of their range, so the shift isn't given as a value.", "The remaining notes are on the crystal's structure and ground state.", "The crystal's relaxation began in space group P-31c with 16 atoms in the primitive cell, and didn't keep that symmetry.", "Without a U, the gap in r²SCAN of a compound with moments on an open d shell can be several times too narrow."]}, "run_times": {"this_property": ["r²SCAN single point with electric field gradients (16 atoms, 240 k-points, spin-polarised): 3.8 min on 4 vCPUs (Intel Xeon).", "r²SCAN single point (16 atoms, 240 k-points, spin-polarised): 32 s on 16 vCPUs (AMD EPYC).", "Together these used 24 vCPU-minutes."]}}